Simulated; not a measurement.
{"formula": "Sc3RuRh2Si3", "space_group": "Amm2", "property": "relaxed structure and formation energy", "method": {"name": "r²SCAN", "program": "dft", "known_error": "On alloys and other crystals with few anions or none in our tests, it missed measured formation enthalpies by 0.05 eV per atom and volumes by 1.5% on average. Its competing phases and elements may have used any of our builds. Put on one zero, their energies agreed within 0.13 meV per atom in nine of ten, but about one magnetic run in fifty ended in another state."}, "notes": ["A learned potential took the relaxation's first steps, and DFT finished it. No distortion of lower symmetry was looked for, except any that an order of spins or orbitals brings, so the crystal may be unstable against one.", "The hull is built from a list of measured and predicted phases of these elements, in the same method. Most of those were relaxed by a learned potential and then loosely by DFT, which in a few left the potential's cell as it was.", "In our tests the cohesive energies of 22 transition metals missed by 0.4 eV per atom on average, and a compound carries its elements' errors in proportion.", "The states at the Fermi level are averaged over about 0.1 eV.", "A label such as Sc1 counts that element's sites, in the structure's order.", "The formation energy is relative to hcp Sc (ferromagnetic in r²SCAN, unlike the real metal; the moments lower that metal by about 40 meV per Sc atom), hcp Ru, fcc Rh and diamond Si.", "Our list of phases has no other structure of this formula, so none was compared."], "structure": {"cell": {"a": 3.654, "b": 11.504, "c": 6.687}, "sites": [["Sc", "2a", 0, 0, 0], ["Sc", "4d", 0, 0.2059, 0.3763], ["Ru", "2b", 0.5, 0, 0.3407], ["Rh", "4e", 0.5, 0.1229, 0.7078], ["Si", "2a", 0, 0, 0.5842], ["Si", "4e", 0.5, 0.1666, 0.0847]], "relaxed_in": "r²SCAN", "before_relaxation": {"source": "a calculated one from the Open Quantum Materials Database", "space_group": "Amm2", "cell": {"a": 3.665, "b": 11.56, "c": 6.718}, "sites": [["Sc", "2a", 0, 0, 0], ["Sc", "4d", 0, 0.2067, 0.3753], ["Ru", "2b", 0.5, 0, 0.3389], ["Rh", "4e", 0.5, 0.1233, 0.7073], ["Si", "2a", 0, 0, 0.5841], ["Si", "4e", 0.5, 0.1664, 0.0843]]}}, "values": {"formation_energy_eV_per_atom": -1.077, "energy_above_hull_meV_per_atom": 29, "cohesive_energy_eV_per_atom": 5.88, "band_gap_eV": 0.0, "states_at_fermi_level_per_eV_per_atom": 0.36, "unenhanced_sommerfeld_coefficient_mJ_per_K2_per_mol_of_atoms": 0.84, "density_g_per_cm3": 6.22, "volume_Å3_per_atom": 15.61, "magnetic_order": "none", "dimensions_of_bonding": 3, "is_polar": true, "nearest_neighbours_Å": {"Rh–Si": 2.45, "Ru–Si": 2.45, "Sc–Si": 2.71}, "neighbours": {"Sc1": "5 Si (4 at 2.71 and 1 at 2.78 Å), 2 Ru at 2.92 Å, 4 Rh at 3.03 Å and 4 Sc (2 at 3.46 and 2 at 3.48 Å)", "Sc2": "5 Si (2 at 2.71, 2 at 2.73 and 1 at 2.75 Å), 4 Rh (2 at 2.91 and 2 at 3.03 Å), 2 Ru at 3.00 Å and 4 Sc (1 at 3.46, 1 at 3.48 and 2 at 3.49 Å)", "Ru": "4 Si (2 at 2.45 and 2 at 2.57 Å), 2 Rh at 2.83 Å and 6 Sc (2 at 2.92 and 4 at 3.00 Å)", "Rh": "4 Si (2 at 2.45, 1 at 2.56 and 1 at 2.57 Å), 1 Rh at 2.83 Å, 1 Ru at 2.83 Å and 6 Sc (2 at 2.91 and 4 at 3.03 Å)", "Si1": "2 Ru at 2.45 Å, 4 Rh at 2.45 Å and 3 Sc (2 at 2.75 and 1 at 2.78 Å)", "Si2": "2 Rh at 2.56 and 2.57 Å, 1 Ru at 2.57 Å and 6 Sc (4 at 2.71 and 2 at 2.73 Å)"}, "shortest_distances_of_other_pairs_Å": {"Ru–Ru": 3.65, "Si–Si": 3.65}, "lowest_mixture_of_other_formulas": [{"formula": "ScRhSi", "space_group": "Pnma", "share_of_atoms": 0.667, "formation_energy_eV_per_atom": -1.174, "structure_is_from": "the Materials Project"}, {"formula": "ScRuSi", "space_group": "P-62m", "share_of_atoms": 0.333, "formation_energy_eV_per_atom": -0.969, "structure_is_from": "the Materials Project"}], "energy_above_that_mixture_meV_per_atom": 29}, "notes_on_the_results": {"notes": ["No lower state came from starting with parallel or opposed spins."]}, "run_times": {"relaxation_and_ground_state": ["The learned potential PET-MAD, first guess at the structure, which DFT may not use (9 atoms): 12 s on 4 vCPUs (AMD EPYC).", "r²SCAN single point, 8 runs (9 atoms): from 9 s (224 k-points, light settings) to 33 s (600 k-points) on 4 vCPUs (AMD EPYC), summing to 2.7 min.", "r²SCAN single point, 5 runs (18 atoms, spin-polarised, light settings): from 15 s (128 k-points) to 27 s (168 k-points) on 16 vCPUs (AMD EPYC), summing to 96 s.", "r²SCAN relaxation, 2 runs (9 atoms): 14 s (300 k-points, 6 steps) and 17 s (600 k-points, 5 steps) on 16 vCPUs (AMD EPYC).", "r²SCAN single point with band energies (9 atoms, 324 k-points, bands at 264 k-points): 16 s on 16 vCPUs (AMD EPYC).", "Together these used 50 vCPU-minutes."]}}